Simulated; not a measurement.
{"formula": "Ba7Ru4O15Br2", "space_group": "R-3m", "property": "magnetic ordering temperature, exchange couplings and magnons", "method": {"name": "r²SCAN linear response, with a classical Monte Carlo", "program": "The DFT code and UppASD 6.0.2"}, "notes": ["These values belong to the calculated collinear order, which may well not be the real one, and another order would have others.", "The spins are turned slightly, with all the electrons free to relax, and the energy is mapped on E = −Σ J e·e over pairs of unit vectors, so a positive J favours parallel spins.", "The model leaves out anisotropy, which can hold a collinear order against a small gain.", "The Curie–Weiss temperature is much rougher than an ordering temperature, and can have the wrong sign where couplings compete.", "A coupling's neighbours are the number of such pairs that an atom of its first site has, on average.", "An element's sites are numbered as they come in the structure.", "The remaining notes are on the crystal's structure and ground state.", "Without a U, r²SCAN can turn an insulating oxide or halide with moments into a metal.", "r²SCAN can give a metal moments that are too large, or that the real one lacks, and can choose the wrong order."], "caution": "Some of these results are doubtful; see the notes after them.", "structure": {"cell": {"a": 5.816, "c": 52.951}, "sites": [["Ba", "3a", 0, 0, 0], ["Ba", "6c", 0, 0, 0.0814], ["Ba", "6c", 0, 0, 0.2089], ["Ba", "6c", 0, 0, 0.2876], ["Ru", "6c", 0, 0, 0.3535], ["Ru", "6c", 0, 0, 0.4047], ["O", "9e", 0.5, 0, 0], ["O", "18h", 0.1513, 0.8487, 0.6221], ["O", "18h", 0.1604, 0.8396, 0.4226], ["Br", "6c", 0, 0, 0.1439]], "relaxed_in": "r²SCAN", "starting_structure": "a measured one from the Crystallography Open Database"}, "values": {"curie_temperature_K": null, "mean_field_temperature_K": 501, "curie_weiss_temperature_K": 73, "model_keeps_the_order": false, "magnon_bandwidth_meV": null, "mean_spins_with_what_they_induce_μB": {"Ru1": 1.87, "Ru2": 2.87}, "chief_couplings": [{"pair": "Ru1–Ru2", "distance_Å": 2.71, "neighbours": 1, "spins": "opposed", "J_meV": -2.2}, {"pair": "Ru1–Ru2", "distance_Å": 5.89, "neighbours": 3, "spins": "opposed", "J_meV": -4.9}, {"pair": "Ru1–Ru2", "distance_Å": 6.42, "neighbours": 6, "spins": "opposed", "J_meV": 0.6}, {"pair": "Ru1–Ru1", "distance_Å": 3.98, "neighbours": 3, "spins": "parallel", "J_meV": 50.6}, {"pair": "Ru1–Ru1", "distance_Å": 5.82, "neighbours": 6, "spins": "parallel", "J_meV": -4.0}, {"pair": "Ru2–Ru2", "distance_Å": 5.82, "neighbours": 6, "spins": "parallel", "J_meV": -1.9}]}, "ground_state": {"method": "r²SCAN", "program": "dft", "energy_above_hull_meV_per_atom": 0, "magnetic_order": "ferrimagnetic", "kind_of_order_is_decided_in_this_method": false}, "notes_on_the_results": {"notes": ["An oxide or a halide without a gap is often a false metal, whose couplings can be far from the real crystal's.", "In this calculation it is a metal. The moments on O1 (0.27 μB) and O3 (0.25 μB) count as induced, and not as spins. Induced moments are by Hirshfeld's partitioning.", "All of one atom's couplings add up to: Ru1 +142, Ru2 +3.27 meV. In such a sum each counts as positive where it favours this order. The model fades them out between 12 and 24 Å, and each sum is of the faded ones, though the chief couplings are given whole. In the model, parallel spins lie 13 meV per spin above this order, with the structure held.", "Cooled in UppASD, the model ends in a spiral or canted state, 0.12 meV per spin below this order. That gain is 0.3% of the cooled state's energy. In that state the Ru2–Ru2 pairs at 5.82 Å that are parallel in this order have a mean cosine of +0.52, and the Ru1–Ru2 pairs at 5.89 Å that are opposed in this order have a mean cosine of −0.82.", "In a classical Monte Carlo (UppASD) the cooled state orders at 136 K, against 501 K in mean field. Since that state isn't the collinear order that was calculated, only the mean-field figure, which is nearly the same for both, is given as a value. In one direction its order has next to no stiffness, since its layers or chains are hardly coupled or since couplings cancel, and a lone layer or chain of such spins never quite orders. So the Monte Carlo's figure is only an estimate: the temperature at which the order spreads across the finite sample that was simulated, or across one of its layers. Whether and where the real crystal orders would depend on its anisotropy and on quantum fluctuations, which are left out. In a ferrimagnet the Curie–Weiss temperature describes only the susceptibility far above the transition, and says little about the transition itself.", "The response is on a k-mesh of 196 points, with a smearing of 0.1 eV.", "A metal's distant couplings converge slowly. In our test on 142 metals of up to 16 atoms, by the force theorem, a k-mesh 1.5 times as fine, with the couplings faded out by 36 Å, changed the mean-field temperature by a median 1%. It changed those stiffnesses and magnon speeds that we would give as values by a median 3%, and one in ten by over 14%, and it reversed the order's stability against small turns in 9 of the metals.", "The remaining notes are on the crystal's structure and ground state.", "The magnetic order is undecided, since the lowest states are too close to rank with confidence.", "The Ru ions lie on a symmetry axis and, by a rough count from the net moment, may have their d level partly filled, and no run started from a Jahn–Teller distortion that alternates from ion to ion. So r²SCAN could have missed a gap that needs such a distortion, or an order of the orbitals or charges.", "The ground state leaves out spin–orbit coupling, which is strong on Ru, and can change or remove the moments, and with them the order and any gap."]}, "run_times": {"this_property": ["r²SCAN single point (28 atoms, 49 k-points, spin-polarised, light settings): 10 s on 16 vCPUs (AMD EPYC).", "r²SCAN single point with exchange couplings (28 atoms, 196 k-points, spin-polarised): 4.0 min on 16 vCPUs (Intel Xeon).", "UppASD, classical Heisenberg Monte Carlo temperature scan with the model's ground state (4 spins and 924 couplings per cell, supercells of some thousands of spins): 7.6 min on 2 vCPUs (AMD EPYC).", "Together these used 81 vCPU-minutes."]}}